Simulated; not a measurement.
{"step": "RhF3* → RhF2* + F*", "covered_by": "Al(CH3)*, 6 in the cell, or 5.9 a nm²", "face": "RhAl(110)", "about": "Part of a network of reactions for the thermal atomic layer deposition of RhAl on itself. The slab was cut from the crystal at rev-vdW-DF2's lattice (a = 2.990 Å), and is 6.4 Å thick, with its lowest 50% of atoms held and Al and Rh outermost. In rev-vdW-DF2 it had the lowest surface energy of 8 endings of 5 low-index faces that aren't polar, each in its smallest cell, at chemical potentials midway between those of the film's equilibria with its two neighbouring solids. In rev-vdW-DF2's tests of this slab with Cl, CO and an adatom, a finer k-mesh than the energies' moved an energy of adsorption by up to 0.04 eV (2.3%), a wider cell (where the site was the same) by 0.009 eV (0.5%), and more held layers by 0.06 eV (3.7%), where the percentages are of those energies' mean size.", "method": "Plane-wave PAW DFT in our DFT code. rev-vdW-DF2 made the structures and vibrations, from starts that learned potentials proposed, and r²SCAN+rVV10, optB88-vdW and RPBE are single points on those structures. optB88-vdW is close kin to rev-vdW-DF2, so their agreement shows little. RPBE has no dispersion, so it binds large fragments too weakly, to the slab and to each other. A star marks what is adsorbed. Energies are electronic, with no zero-point energy unless they say so. PET-MAD ran with D3 dispersion. The slab is Al32Rh32, with its lowest 32 atoms held, in a cell of 1.01 nm² by 27.5 Å, with a dipole correction. Its k-mesh is 2×2 shifted for structures and 3×3 for energies, which are extrapolated from a Gaussian smearing of 0.2 eV. Each energy had a search for lower electronic states. rev-vdW-DF2's also tested for a magnet, and the other methods have spin only where it found one. In a bond or a structure the slab's atoms are marked (s) and the layer's (l), and z is from the slab's highest atom under the layer alone. Atoms count as bonded within 1.22 times the sum of their covalent radii plus 0.1 Å, and hollows of different stacking aren't told apart. The layer's copies are spectators, and whatever the equation names is added to them. Every structure has that same count, which stay whole on the slab but are arranged anew, and its energy is taken against the layer alone, as its own search arranged it, which needn't be the lowest way. What is added can squeeze the spectators into the rest of a small cell, which can cost more than on a wide face at this coverage. Only a metal atom that is added, bare or in a complex, may bond to spectators, and not if one of its ligands is their like. Any other bond to one counts as another species, and so as another step. Whether such a layer would form, or last at a process's temperature, isn't tested here. Each reactant and product is at its lowest found, in a cell of its own with the whole layer.", "the_layer_alone_in_rev-vdW-DF2": {"copies_by_their_bonds": {"Al to 2 Al and 2 Rh": 6}}, "search": "The learned potential PET-MAD began 36 scans and 80 guesses with the bonds half made, tried tops in 64 further arrangements of the spectators, and refined the lowest.", "known_errors": ["Against 15 barriers of small molecules on Ru, Rh, Ir and NiAl, derived from measurements (three are those of functionals that match molecular beams, one of them RPBE), the mean absolute error was 0.41 eV (46% of the mean size) in rev-vdW-DF2, 0.50 (55%) in r²SCAN+rVV10, 0.35 (39%) in optB88-vdW and 0.16 (18%) in RPBE. On average rev-vdW-DF2 put the 7 from the gas 0.56 eV (77%) too low, the 5 splittings on the surface 0.29 eV (31%) too low and the 3 recombinations 0.28 eV (22%) too high. In rev-vdW-DF2, 29 differences between them of over 0.2 eV (0.87 on average) were 58% off, and 86% had the right sign. So rev-vdW-DF2 missed our pass mark (0.2 eV and 25%, with differences under 50% off and 85% right in sign). RPBE met it. Trends between faces are barely tested. No measured case had a halogen, a precursor or a large ligand, or was on Mo or a silicide.", "In all 26 whole reactions that were checked against tabulated enthalpies (of metal halides, carbonyls and RuO₄), all four methods put the way from the gaseous precursor to the film too far uphill, by a mean 1.6 to 1.9 eV a molecule (47% to 57% of the mean size). Their spread doesn't show this error, and how it's shared among the steps is unknown.", "That check is of clean faces. Among spectators only two values were checked, water's binding among O on Ru and CO's barrier to burning among O on Rh (with 0.44 of a layer, against the measured 0.5), and the mean absolute error was 0.18 eV (20% of the mean size) in rev-vdW-DF2, 0.33 (37%) in r²SCAN+rVV10, 0.18 (21%) in optB88-vdW and 0.27 (30%) in RPBE. These are too few for a pass.", "A lower arrangement may exist. A fragment that is no step's reactant has seldom had such a start.", "Of 161 random states and tops on covered faces, a search twice as long from another seed found one lower by over 0.1 eV for 29 (18%), by 1.12 eV at most, and only a higher one for 25. It found one for 1 of the 2 that had none.", "In 14 random cases with no spin in the narrower cells, VASP's r²SCAN+rVV10 gave the saddles' heights over their two ends within 0.008 eV of this program's on average (1.0% of their mean size), and 0.04 eV at worst."], "outcome": "Its barrier is unknown, which doesn't show that the step is slow. The search with the potential found no path from these reactants to these products. That may mean that the layer leaves it no room or reacts with it, or only that the search failed.", "notes": ["RhF3* has no energy on this layer, as no state was found in which both stay whole, with no bond between them that would count as another species."], "notes_on_the_results": {"doubts": ["F*, with the layer, moves an atom of the slab by about 0.78 Å, so it doesn't simply lie on the face as that was cut."]}, "run_times": ["a search for a fragment's layers with the learned potential PET-MAD (124 atoms): 4,062 s on 16 vCPUs (AMD EPYC).", "anneals by molecular dynamics, and relaxations with a learned potential, and not DFT (94 atoms): 53 s on one shared H100.", "relaxations with a learned potential, and not DFT (94 atoms): 2 s on one shared H100.", "rev-vdW-DF2 relaxation of a slab in our DFT code, 4 runs (94 atoms): 95 to 203 s each on 16 vCPUs (AMD EPYC).", "rev-vdW-DF2 single point on a slab in our DFT code, with a search for lower electronic states (94 atoms): 240 s on 16 vCPUs (AMD EPYC).", "a search for a fragment's poses with the learned potential PET-MAD (68 atoms): 336 s on 16 vCPUs (AMD EPYC).", "a search for a step's saddles with the learned potential PET-MAD, 2 runs (68 to 98 atoms): 357 to 1,442 s each on 16 vCPUs (AMD EPYC).", "a search for a fragment's poses among spectators with the learned potential PET-MAD (98 atoms): 690 s on 16 vCPUs (AMD EPYC)."]}